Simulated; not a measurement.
{"formula": "BaEr2Si3O10", "space_group": "P2_1/m", "property": "band gap", "method": {"name": "HSE06, without phonons or spin–orbit coupling", "program": "our DFT code"}, "notes": ["Real 4f levels can lie within the gap, and absorb light below it.", "The remaining notes are on the crystal's structure and ground state.", "Er is calculated as trivalent, with its 4f electrons held in the core, so their moment and levels are left out. Its PAW file is pslibrary's, regenerated with an added f projector that was set by agreement with VASP."], "structure": {"cell": {"a": 5.376, "b": 12.154, "c": 6.822, "beta": 106.68}, "sites": [["Ba", "2e", 0.2396, 0.25, 0.4812], ["Er", "4f", 0.1549, 0.5999, 0.1823], ["Si", "2e", 0.4196, 0.25, 0.0119], ["Si", "4f", 0.3048, 0.5599, 0.7131], ["O", "2e", 0.1241, 0.25, 0.8637], ["O", "2e", 0.634, 0.25, 0.8881], ["O", "4f", 0.1034, 0.5488, 0.8528], ["O", "4f", 0.1612, 0.6207, 0.5008], ["O", "4f", 0.438, 0.056, 0.6924], ["O", "4f", 0.4519, 0.1426, 0.162]], "relaxed_in": "r²SCAN", "starting_structure": "a measured one from the Crystallography Open Database"}, "values": {"band_gap_eV": 6.64, "gap_type": "direct", "valence_top_at": "Γ", "conduction_bottom_at": "Γ", "least_direct_gap_eV": 6.64}, "ground_state": {"method": "r²SCAN", "program": "our DFT code", "energy_above_hull_meV_per_atom": 0, "band_gap_eV": 5.6, "magnetic_order_without_4f_moments": "none"}, "notes_on_the_results": {"on_the_method": {"known_error": "In our tests on 19 crystals other than halides to which it gave over 6 eV, HSE06 missed the measured gap, mostly an edge of absorption, by 0.65 eV on average, and was usually too narrow."}}, "run_times": {"this_property": ["Our DFT code, HSE06 single point with band energies (32 atoms, 12 k-points, bands at 7 k-points): 3.9 min on 16 vCPUs (AMD EPYC)."]}}